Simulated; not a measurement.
{"series": "Exchange of hydroxide, oxide or water for Cl⁻, and a proton, to give M(V) with 1 × chloride, at a net charge of −1", "what_changes": "the element M", "about": "These values are gathered from the members' own records, and the series may have further members that aren't given here. A pair of members is compared in the methods that have both. The methods disagree on it if two put it in opposite orders, each by more than any stated margin, and it's otherwise too close to tell if one is within that margin. Signs are counted likewise. A percentage is null where the mean size is within the margin. Agreement between methods doesn't show that they're right.", "quantities": [{"quantity": "log₁₀ K of exchange, with 12 outer waters", "methods_and_checks": ["Single points in def2-TZVPD and SMD water, with any CCSD(T) in a local approximation (DLPNO) and near its basis limit, on B3LYP-D4's structures and vibrations of the lowest forms that a learned potential proposed, at 25 °C. Any CCSD(T) has ωB97M-V's outer waters. All methods share their arrangements, which scatter by about 6 kJ/mol a solute, so small differences between members may be chance. We found too few measured constants of this sort to check it. As a rough guide, this is the check of our binding constants. Against 553 binding constants that were measured, or follow from measured constants, ωB97M-V's values with 12 outer waters were 2.5 powers of ten off on average (50% of their mean size), with a mean error of +1.8.", {"for": ["V", "Nb", "Ta"], "about": "The local approximation can err more for a metal's oxo ions than for other species. On seven such reactions it was within 0.04 eV of canonical CCSD(T) for four, and off by 1.0, 2.2 and 2.3 powers of ten for the rest, the last being for HMnO₄'s pKa with no outer waters, which it puts at −2.0 against the canonical −4.3 (about 50% off)."}], "members": [{"member": "V", "note": "[VO₂(OH)₂]⁻ + Cl⁻ + H⁺ ⇌ [VO₂Cl(OH)]⁻ + H₂O. Its record lists a doubt.", "ωB97M-V": 0.5, "PBE0-D3(BJ)": -0.6, "r²SCAN-D4": -1.1}, {"member": "Nb", "note": "[NbO(OH)₄(H₂O)]⁻ + Cl⁻ + H⁺ ⇌ [NbOCl(OH)₃(H₂O)]⁻ + H₂O.", "ωB97M-V": 3.5, "PBE0-D3(BJ)": 3.0, "r²SCAN-D4": 1.8, "CCSD(T)": 5.2}, {"member": "Mo", "note": "[MoO(OH)₄]⁻ + Cl⁻ + H⁺ ⇌ [MoOCl(OH)₃(H₂O)]⁻.", "ωB97M-V": 2.0, "PBE0-D3(BJ)": -0.4, "r²SCAN-D4": -0.8}, {"member": "Sb", "note": "[Sb(OH)₆]⁻ + Cl⁻ + H⁺ ⇌ [SbCl(OH)₅]⁻ + H₂O.", "ωB97M-V": -0.1, "PBE0-D3(BJ)": -0.6, "r²SCAN-D4": -1.6, "CCSD(T)": 1.1}, {"member": "Ta", "note": "[TaO(OH)₄(H₂O)]⁻ + Cl⁻ + H⁺ ⇌ [TaOCl(OH)₃(H₂O)]⁻ + H₂O.", "ωB97M-V": 3.7, "r²SCAN-D4": 2.9, "CCSD(T)": 5.3}]}, {"quantity": "log₁₀ K of exchange, with no outer waters", "methods_and_checks": ["Single points in def2-TZVPD and SMD water, with any CCSD(T) in a local approximation (DLPNO) and near its basis limit, on B3LYP-D4's structures and vibrations of the lowest forms that a learned potential proposed, at 25 °C. Each species' form was chosen by ωB97M-V, allowing for outer waters, and so needn't be its lowest without them, or in another method. We found too few measured constants of this sort to check it. As a rough guide, this is the check of our binding constants. Against 553 binding constants that were measured, or follow from measured constants, ωB97M-V's values with no outer waters were 9.3 powers of ten off on average (185% of their mean size), with a mean error of +9.3.", {"for": ["V", "Nb", "Ta"], "about": "The local approximation can err more for a metal's oxo ions than for other species. On seven such reactions it was within 0.04 eV of canonical CCSD(T) for four, and off by 1.0, 2.2 and 2.3 powers of ten for the rest, the last being for HMnO₄'s pKa with no outer waters, which it puts at −2.0 against the canonical −4.3 (about 50% off)."}], "members": [{"member": "V", "note": "[VO₂(OH)₂]⁻ + Cl⁻ + H⁺ ⇌ [VO₂Cl(OH)]⁻ + H₂O. Its record lists a doubt.", "ωB97M-V": 6.9, "PBE0-D3(BJ)": 10.1, "r²SCAN-D4": 8.9, "LC-ωPBE-D3(BJ)": 10.2}, {"member": "Nb", "note": "[NbO(OH)₄(H₂O)]⁻ + Cl⁻ + H⁺ ⇌ [NbOCl(OH)₃(H₂O)]⁻ + H₂O.", "ωB97M-V": 10.1, "PBE0-D3(BJ)": 13.3, "LC-ωPBE-D3(BJ)": 13.2, "CCSD(T)": 13.3}, {"member": "Mo", "note": "[MoO(OH)₄]⁻ + Cl⁻ + H⁺ ⇌ [MoOCl(OH)₃(H₂O)]⁻.", "ωB97M-V": 6.6, "PBE0-D3(BJ)": 9.0, "r²SCAN-D4": 8.5, "LC-ωPBE-D3(BJ)": 9.3}, {"member": "Sb", "note": "[Sb(OH)₆]⁻ + Cl⁻ + H⁺ ⇌ [SbCl(OH)₅]⁻ + H₂O.", "ωB97M-V": 7.3, "PBE0-D3(BJ)": 11.1, "r²SCAN-D4": 9.7, "LC-ωPBE-D3(BJ)": 10.3, "CCSD(T)": 10.1}, {"member": "Ta", "note": "[TaO(OH)₄(H₂O)]⁻ + Cl⁻ + H⁺ ⇌ [TaOCl(OH)₃(H₂O)]⁻ + H₂O.", "ωB97M-V": 8.8, "PBE0-D3(BJ)": 12.1, "r²SCAN-D4": 10.8, "CCSD(T)": 12.0}]}, {"quantity": "the product's shortest bond from the centre to that ligand, in Å", "methods_and_checks": ["B3LYP-D4 in C-PCM water, with no outer waters. Each species' form was chosen by ωB97M-V, allowing for outer waters, and so needn't be its lowest without them, or in another method."], "members": [{"member": "V", "note": "In [VO₂Cl(OH)]⁻.", "B3LYP-D4": 2.257}, {"member": "Nb", "note": "In [NbOCl(OH)₃(H₂O)]⁻.", "B3LYP-D4": 2.799}, {"member": "Mo", "note": "In [MoOCl(OH)₃(H₂O)]⁻.", "B3LYP-D4": 2.46}, {"member": "Sb", "note": "In [SbCl(OH)₅]⁻.", "B3LYP-D4": 2.509}, {"member": "Ta", "note": "In [TaOCl(OH)₃(H₂O)]⁻.", "B3LYP-D4": 2.754}]}]}